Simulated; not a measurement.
{"formula": "MnFeRh4Al2", "space_group": "P4/mmm", "property": "relaxed structure and formation energy", "method": {"name": "r²SCAN", "program": "dft", "known_error": "On magnetic metals in our tests, it missed measured formation enthalpies by 0.08 eV per atom and volumes by 2% on average. Its competing phases and elements may have used any of our builds. Put on one zero, their energies agreed within 0.13 meV per atom in nine of ten, but about one magnetic run in fifty ended in another state."}, "notes": ["A learned potential took the relaxation's first steps, and DFT finished it. No distortion of lower symmetry was looked for, except any that an order of spins or orbitals brings, so the crystal may be unstable against one.", "The hull is built from a list of measured and predicted phases of these elements, in the same method. Most of those were relaxed by a learned potential and then loosely by DFT, which in a few left the potential's cell as it was.", "In our tests the cohesive energies of 22 transition metals missed by 0.4 eV per atom on average, and a compound carries its elements' errors in proportion.", "The states at the Fermi level are averaged over about 0.1 eV.", "A label such as Al1 counts that element's sites, in the structure's order.", "Our list of phases has no other structure of this formula, so none was compared.", "r²SCAN puts the magnetic metals Cr, Fe and Co too low in energy beside many of their compounds, so one that has been made can seem unstable, most of all where that element is among its competing phases. In our tests, the formation energies of CoSb, Co₂P, Zr₂Co, HfCo₂, FeGe, FeSi and Cr₃Si lay about 0.1 to 0.2 eV per atom above measured ones, but those of Pt's alloys with Cr or Fe (CrPt₃, FePt, FePt₃ and Fe₃Pt) lay about as far below.", "r²SCAN can give a metal moments that are too large, or that the real one lacks, and can choose the wrong order."], "structure": {"cell": {"a": 4.234, "c": 5.992}, "sites": [["Mn", "1a", 0, 0, 0], ["Fe", "1d", 0.5, 0.5, 0.5], ["Rh", "4i", 0, 0.5, 0.2544], ["Al", "1b", 0, 0, 0.5], ["Al", "1c", 0.5, 0.5, 0]], "relaxed_in": "r²SCAN", "before_relaxation": {"source": "a calculated one from the Open Quantum Materials Database", "space_group": "P4/mmm", "cell": {"a": 4.266, "c": 6.025}, "sites": [["Mn", "1a", 0, 0, 0], ["Fe", "1d", 0.5, 0.5, 0.5], ["Rh", "4i", 0, 0.5, 0.2542], ["Al", "1b", 0, 0, 0.5], ["Al", "1c", 0.5, 0.5, 0]]}}, "values": {"formation_energy_eV_per_atom": -0.819, "energy_above_hull_meV_per_atom": 0, "cohesive_energy_eV_per_atom": 5.42, "band_gap_eV": 0.0, "states_at_fermi_level_per_eV_per_atom": 0.12, "unenhanced_sommerfeld_coefficient_mJ_per_K2_per_mol_of_atoms": 0.27, "density_g_per_cm3": 8.91, "volume_Å3_per_atom": 13.43, "magnetic_order": "ferromagnetic", "kind_of_order_is_decided_in_this_method": true, "net_moment_μB_per_formula_unit": 9.04, "dimensions_of_bonding": 3, "is_polar": false, "nearest_neighbours_Å": {"Fe–Rh": 2.58, "Rh–Al": 2.58, "Mn–Rh": 2.61}, "neighbours": {"Mn": "8 Rh at 2.61 Å and 6 Al (4 at 2.99 and 2 at 3.00 Å)", "Fe": "8 Rh at 2.58 Å and 6 Al (4 at 2.99 and 2 at 3.00 Å)", "Rh": "2 Fe at 2.58 Å, 4 Al (2 at 2.58 and 2 at 2.61 Å), 2 Mn at 2.61 Å and 6 Rh (1 at 2.94, 4 at 2.99 and 1 at 3.05 Å)", "Al1": "8 Rh at 2.58 Å, 4 Fe at 2.99 Å and 2 Mn at 3.00 Å", "Al2": "8 Rh at 2.61 Å, 4 Mn at 2.99 Å and 2 Fe at 3.00 Å"}, "lowest_mixture_of_other_formulas": [{"formula": "MnRh3Al2", "space_group": "P-3m1", "share_of_atoms": 0.562, "formation_energy_eV_per_atom": -0.97, "structure_is_by_analogy": true}, {"formula": "Rh2FeAl", "space_group": "Fm-3m", "share_of_atoms": 0.25, "formation_energy_eV_per_atom": -0.721, "structure_is_from": "the Materials Project"}, {"formula": "MnFe2Rh3", "space_group": "P4/mmm", "share_of_atoms": 0.188, "formation_energy_eV_per_atom": -0.331, "structure_is_by_analogy": true}], "energy_above_that_mixture_meV_per_atom": -30}, "notes_on_the_results": {"notes": ["The formation energy is relative to antiferromagnetic δ-Mn (lower in r²SCAN than its usual form), ferromagnetic bcc Fe, fcc Rh and fcc Al.", "The relaxed crystal is itself among the listed phases, one from OQMD.", "Its electrons could fill whole bands, but these overlap the next by at least 1.74 eV."]}, "run_times": {"relaxation_and_ground_state": ["The learned potential PET-OMat, first guess at the structure, which DFT may not use (8 atoms): 12 s on 4 vCPUs (AMD EPYC).", "r²SCAN single point, 10 runs (spin-polarised): from 7 s (8 atoms, 96 k-points) to 25 s (16 atoms, 144 k-points, light settings) on 4 vCPUs (AMD EPYC), summing to 2.2 min.", "r²SCAN single point, 7 runs (spin-polarised): from 10 s (16 atoms, 150 k-points, light settings) to 28 s (32 atoms, 96 k-points, light settings) on 16 vCPUs (AMD EPYC), summing to 1.7 min.", "r²SCAN relaxation, 2 runs (spin-polarised, 4 steps): 10 s (8 atoms, 392 k-points) and 16 s (16 atoms, 196 k-points) on 16 vCPUs (AMD EPYC).", "r²SCAN single point with band energies (8 atoms, 810 k-points, bands at 207 k-points, spin-polarised): 12 s on 16 vCPUs (AMD EPYC).", "r²SCAN single point with band energies, 5 runs (8 atoms, 810 k-points, spin-polarised): from 20 s to 28 s (both of those: bands at 12 k-points) on 4 vCPUs (AMD EPYC), summing to 1.9 min.", "Together these used 55 vCPU-minutes."]}}